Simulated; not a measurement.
{"formula": "Ba2Zn4SnSi3", "space_group": "P4mm", "property": "relaxed structure and formation energy", "method": {"name": "r²SCAN", "program": "dft", "known_error": "On alloys and other crystals with few anions or none in our tests, it missed measured formation enthalpies by 0.05 eV per atom and volumes by 1.5% on average. Its competing phases and elements may have used any of our builds. Put on one zero, their energies agreed within 0.13 meV per atom in nine of ten, but about one magnetic run in fifty ended in another state."}, "notes": ["A learned potential took the relaxation's first steps, and DFT finished it. No distortion of lower symmetry was looked for, except any that an order of spins or orbitals brings, so the crystal may be unstable against one.", "The values with spin–orbit coupling rest on a further run, with no atom moved. All the others leave it out.", "The hull is built from a list of measured and predicted phases of these elements, in the same method. Most of those were relaxed by a learned potential and then loosely by DFT, which in a few left the potential's cell as it was.", "The states at the Fermi level are averaged over about 0.1 eV.", "A label such as Ba1 counts that element's sites, in the structure's order.", "The formation energy is relative to bcc Ba, hcp Zn, grey Sn and diamond Si.", "Our list of phases has no other structure of this formula, so none was compared.", "r²SCAN puts grey tin, the reference for Sn, about 0.1 eV per atom too far below white tin, the metal (against the real difference in Mehl et al., arXiv:2010.07168). So a metal's formation energy can be about 0.1 eV too high for each Sn atom, as our fit to measured intermetallics also finds, with a wide scatter. That changes its energy above the hull only where elemental Sn is a competing phase."], "structure": {"cell": {"a": 4.566, "c": 10.443}, "sites": [["Ba", "1a", 0, 0, 0], ["Ba", "1b", 0.5, 0.5, 0.4826], ["Zn", "2c", 0.5, 0, 0.2381], ["Zn", "2c", 0.5, 0, 0.7591], ["Sn", "1a", 0, 0, 0.6155], ["Si", "1a", 0, 0, 0.3572], ["Si", "1b", 0.5, 0.5, 0.1138], ["Si", "1b", 0.5, 0.5, 0.8813]], "relaxed_in": "r²SCAN", "before_relaxation": {"source": "a calculated one, made by putting other elements into a structure from the Materials Project or the Crystallography Open Database and relaxing it with the learned potential PET-OMat", "space_group": "P4mm", "cell": {"a": 4.598, "c": 10.579}, "sites": [["Ba", "1a", 0, 0, 0], ["Ba", "1b", 0.5, 0.5, 0.4816], ["Zn", "2c", 0.5, 0, 0.2366], ["Zn", "2c", 0.5, 0, 0.7591], ["Sn", "1a", 0, 0, 0.6122], ["Si", "1a", 0, 0, 0.3558], ["Si", "1b", 0.5, 0.5, 0.1122], ["Si", "1b", 0.5, 0.5, 0.8799]]}}, "values": {"formation_energy_eV_per_atom": -0.359, "energy_above_hull_meV_per_atom": 22, "cohesive_energy_eV_per_atom": 3.08, "band_gap_eV": 0.0, "states_at_fermi_level_per_eV_per_atom": 0.16, "unenhanced_sommerfeld_coefficient_mJ_per_K2_per_mol_of_atoms": 0.38, "density_g_per_cm3": 5.64, "volume_Å3_per_atom": 21.77, "magnetic_order": "none", "formation_energy_with_spin_orbit_eV_per_atom": -0.36, "band_gap_with_spin_orbit_eV": 0.0, "states_at_fermi_level_with_spin_orbit_per_eV_per_atom": 0.16, "dimensions_of_bonding": 3, "is_polar": true, "nearest_neighbours_Å": {"Si–Si": 2.43, "Zn–Si": 2.6, "Sn–Si": 2.7, "Ba–Zn": 3.38}, "neighbours": {"Ba1": "8 Zn (4 at 3.38 and 4 at 3.40 Å) and 8 Si (4 at 3.44 and 4 at 3.46 Å) [1 more Si at 3.73 Å]", "Ba2": "8 Zn (4 at 3.43 and 4 at 3.68 Å), 4 Si at 3.48 Å and 4 Sn at 3.51 Å [1 more Si at 3.85 Å]", "Zn1": "4 Si (2 at 2.60 and 2 at 2.63 Å), 4 Zn at 3.23 Å and 4 Ba (2 at 3.38 and 2 at 3.43 Å)", "Zn2": "2 Si at 2.62 Å, 2 Sn at 2.73 Å, 4 Zn at 3.23 Å and 4 Ba (2 at 3.40 and 2 at 3.68 Å)", "Sn": "1 Si at 2.70 Å, 4 Zn at 2.73 Å and 4 Ba at 3.51 Å [1 more Ba at 4.02 Å]", "Si1": "4 Zn at 2.60 Å, 1 Sn at 2.70 Å and 4 Ba at 3.48 Å [1 more Ba at 3.73 Å]", "Si2 and Si3": "1 Si at 2.43 Å, 4 Zn at 2.62 to 2.63 Å and 4 Ba at 3.44 to 3.46 Å [more Ba from 3.85 Å]"}, "lowest_mixture_of_other_formulas": [{"formula": "BaZn2Si2", "space_group": "I4/mmm", "share_of_atoms": 0.75, "formation_energy_eV_per_atom": -0.352, "structure_is_from": "the Materials Project"}, {"formula": "BaZn2Sn2", "space_group": "P4/nmm", "share_of_atoms": 0.25, "formation_energy_eV_per_atom": -0.467, "structure_is_from": "the Materials Project"}], "energy_above_that_mixture_meV_per_atom": 22}, "notes_on_the_results": {"notes": ["No lower state came from starting with parallel spins.", "It has no gap, as the valence and conduction bands overlap, by at least 0.67 eV.", "With spin–orbit coupling it has no gap, as the valence and conduction bands overlap by at least 0.65 eV. Without it there is none, as they overlap by at least 0.67 eV. The two overlaps come from different k-points, so a change in them needn't all be the coupling's."]}, "run_times": {"relaxation_and_ground_state": ["The learned potential PET-MAD, first guess at the structure, which DFT may not use (10 atoms): 15 s on 4 vCPUs (AMD EPYC).", "r²SCAN single point, 5 runs (10 atoms): from 12 s (144 k-points, light settings) to 22 s (384 k-points) on 4 vCPUs (AMD EPYC), summing to 87 s.", "r²SCAN relaxation (10 atoms, 192 k-points, 5 steps): 10 s on 16 vCPUs (AMD EPYC).", "r²SCAN single point with band energies, 2 runs (10 atoms, 196 k-points): 10 s (bands at 121 k-points) and 26 s (bands at 328 k-points) on 16 vCPUs (AMD EPYC).", "r²SCAN single point with band energies, 2 runs (10 atoms, 196 k-points, bands at 33 k-points): 25 to 26 s each on 4 vCPUs (AMD EPYC).", "r²SCAN single point with density of states (10 atoms, 147 k-points, 1,176-point k-mesh for the density of states): 9 s on 16 vCPUs (AMD EPYC).", "r²SCAN+SOC single point with density of states (10 atoms, 147 k-points, 1,176-point k-mesh for the density of states): 34 s on 16 vCPUs (AMD EPYC).", "r²SCAN+SOC single point with band energies (10 atoms, 147 k-points, bands at 12 k-points): 13 s on 16 vCPUs (AMD EPYC).", "Together these used 37 vCPU-minutes."]}}